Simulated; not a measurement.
{"material": "amorphous Hf₀.₇Mg₀.₃O₁.₄₆N₀.₁₆ on GaN", "family": "amorphous insulators on GaN and silicon carbide", "design": {"channel": "GaN", "host": "Hf", "guest": "Mg", "share": 0.3, "nitrogen": 0.1}, "what": "one periodic stack of amorphous Hf₀.₇Mg₀.₃O₁.₄₆N₀.₁₆ and GaN(0001), with two interfaces", "formula": "Ga120Hf30Mg13H18N128O70", "method": "Quenched from the melt with the learned potential PET-MAD, and partly relaxed in r²SCAN with the channel's inner planes held. The barriers use this stack's line-up, HSE06 edges for the channel, and dielectric-dependent PBE0 edges for the vibrating glass. The channel is two mirrored halves, whose backs are capped with hydrogen and face each other across a gap.", "check_against_measurements": {"summary": "Barriers for holes were compared with 18 photoemission values from three groups, mostly of simple oxides on GaN. A change of insulator within one group's values was 0.63 eV off, against 1.03 eV for predicting no change, but among the metal oxides alone it was hardly better than predicting no change. Barriers for electrons failed the same check (1.6 eV off, no better than no change), and oxynitrides, the interface's own dipole and the other properties are unchecked.", "properties": {"barrier for holes": {"bar": "missed, with an error in a change of 0.63 eV, where 0.5 was allowed and predicting no change gives 1.03", "least_change_taken_as_resolved": "0.65 eV"}}, "failed": {"barrier for electrons": "an error in a change of 1.63 eV, against a bar of 0.50 and 1.60 for predicting no change"}}, "known_limit": "Against 12 measured cases on GaN and SiC, ten of this method's conduction edges were within about 0.8 eV, as often high as low. MgO's was about 3 eV too low, and that of an oxide of Al and Ti 1.5 eV too high. So a change in the barrier for electrons between insulators was no better than predicting none.", "caveats": ["By our own rule, a cell is partly crystallised if its cations' strongest Bragg peak is over half a perfect crystal's. Glassy ones have 0.15 to 0.4 of it, and some lie between.", "The hybrid's gaps of these glasses can miss those of real films by about 2 eV either way. Silica's is 9.9 eV against a measured 8.9 (Afanas'ev and Stesmans, 2000), and MgO's barriers on GaN are 2.3 eV for holes and 0.1 for electrons, against a measured 1.2 and 2.8 (Supardan and colleagues, 2019)."], "against_photoemission": "This very pair wasn't compared. In the check's HfO₂ on GaN, the barrier for holes is 0.31 eV above the median of 2 series of measurements (whose values span 1.3 eV). Nitrogen moves the valence edge, and this design may miss by another amount.", "quench_ps": 13.8, "partly_crystallised": false, "strongest_bragg_peak_of_the_cations": 0.423, "barriers_ev": {"electrons": 2.504, "holes": -0.195}, "r2scan_gap_at_one_k_point_ev": 0.912, "largest_force_left_ev_angstrom": 0.201, "structure_from_learned_potential": {"lattice_angstrom": [[9.567, 5.524, 0.0], [-9.567, 5.524, 0.0], [0.0, 0.0, 46.537]], "sites_fractional": [["Ga", 0.9952, 0.4967, 0.6022], ["Ga", 0.1597, 0.8285, 0.6037], ["Ga", 0.9937, 0.9937, 0.6021], ["Ga", 0.1584, 0.3242, 0.601], ["Ga", 0.3264, 0.6653, 0.6004], ["Ga", 0.326, 0.1602, 0.6023], ["Ga", 0.4967, 0.4979, 0.6018], ["Ga", 0.6639, 0.8304, 0.6035], ["Ga", 0.4938, 0.9981, 0.602], ["Ga", 0.6625, 0.3295, 0.6019], ["Ga", 0.8281, 0.6633, 0.6034], ["Ga", 0.8283, 0.1626, 0.6028], ["N", 0.1602, 0.6626, 0.5882], ["N", 0.3282, 0.9968, 0.5888], ["N", 0.1622, 0.1609, 0.5883], ["N", 0.3278, 0.4961, 0.5893], ["N", 0.4969, 0.832, 0.5895], ["N", 0.4943, 0.329, 0.5896], ["N", 0.6621, 0.664, 0.5892], ["N", 0.8275, 0.996, 0.5891], ["N", 0.661, 0.1634, 0.5888], ["N", 0.8278, 0.4964, 0.589], ["N", 0.9931, 0.8273, 0.589], ["N", 0.9949, 0.3297, 0.5891], ["Ga", 0.1654, 0.6666, 0.5467], ["Ga", 0.3326, 0.9994, 0.547], ["Ga", 0.1663, 0.1655, 0.5465], ["Ga", 0.3327, 0.4995, 0.5468], ["Ga", 0.5004, 0.8337, 0.547], ["Ga", 0.4993, 0.3324, 0.547], ["Ga", 0.6669, 0.6669, 0.5471], ["Ga", 0.8326, 0.9995, 0.5472], ["Ga", 0.666, 0.1662, 0.5469], ["Ga", 0.8329, 0.5001, 0.547], ["Ga", 0.9994, 0.8323, 0.5472], ["Ga", 0.9991, 0.3331, 0.5469], ["N", 0.0, 0.5, 0.5334], ["N", 0.1667, 0.8333, 0.5334], ["N", 0.0, 0.0, 0.5334], ["N", 0.1667, 0.3333, 0.5334], ["N", 0.3333, 0.6667, 0.5334], ["N", 0.3333, 0.1667, 0.5334], ["N", 0.5, 0.5, 0.5334], ["N", 0.6667, 0.8333, 0.5334], ["N", 0.5, 0.0, 0.5334], ["N", 0.6667, 0.3333, 0.5334], ["N", 0.8333, 0.6667, 0.5334], ["N", 0.8333, 0.1667, 0.5334], ["Ga", 0.0, 0.5, 0.4913], ["Ga", 0.1667, 0.8333, 0.4913], ["Ga", 0.0, 0.0, 0.4913], ["Ga", 0.1667, 0.3333, 0.4913], ["Ga", 0.3333, 0.6667, 0.4913], ["Ga", 0.3333, 0.1667, 0.4913], ["Ga", 0.5, 0.5, 0.4913], ["Ga", 0.6667, 0.8333, 0.4913], ["Ga", 0.5, 0.0, 0.4913], ["Ga", 0.6667, 0.3333, 0.4913], ["Ga", 0.8333, 0.6667, 0.4913], ["Ga", 0.8333, 0.1667, 0.4913], ["N", 0.1667, 0.6667, 0.4775], ["N", 0.3333, 1.0, 0.4775], ["N", 0.1667, 0.1667, 0.4775], ["N", 0.3333, 0.5, 0.4775], ["N", 0.5, 0.8333, 0.4775], ["N", 0.5, 0.3333, 0.4775], ["N", 0.6667, 0.6667, 0.4775], ["N", 0.8333, 1.0, 0.4775], ["N", 0.6667, 0.1667, 0.4775], ["N", 0.8333, 0.5, 0.4775], ["N", 0.0, 0.8333, 0.4775], ["N", 1.0, 0.3333, 0.4775], ["Ga", 0.1667, 0.6667, 0.4355], ["Ga", 0.3333, 1.0, 0.4355], ["Ga", 0.1667, 0.1667, 0.4355], ["Ga", 0.3333, 0.5, 0.4355], ["Ga", 0.5, 0.8333, 0.4355], ["Ga", 0.5, 0.3333, 0.4355], ["Ga", 0.6667, 0.6667, 0.4355], ["Ga", 0.8333, 1.0, 0.4355], ["Ga", 0.6667, 0.1667, 0.4355], ["Ga", 0.8333, 0.5, 0.4355], ["Ga", 0.0, 0.8333, 0.4355], ["Ga", 1.0, 0.3333, 0.4355], ["N", 0.0, 0.5, 0.4217], ["N", 0.1667, 0.8333, 0.4217], ["N", 0.0, 0.0, 0.4217], ["N", 0.1667, 0.3333, 0.4217], ["N", 0.3333, 0.6667, 0.4217], ["N", 0.3333, 0.1667, 0.4217], ["N", 0.5, 0.5, 0.4217], ["N", 0.6667, 0.8333, 0.4217], ["N", 0.5, 0.0, 0.4217], ["N", 0.6667, 0.3333, 0.4217], ["N", 0.8333, 0.6667, 0.4217], ["N", 0.8333, 0.1667, 0.4217], ["Ga", 0.0, 0.5, 0.3797], ["Ga", 0.1667, 0.8333, 0.3797], ["Ga", 0.0, 0.0, 0.3797], ["Ga", 0.1667, 0.3333, 0.3797], ["Ga", 0.3333, 0.6667, 0.3797], ["Ga", 0.3333, 0.1667, 0.3797], ["Ga", 0.5, 0.5, 0.3797], ["Ga", 0.6667, 0.8333, 0.3797], ["Ga", 0.5, 0.0, 0.3797], ["Ga", 0.6667, 0.3333, 0.3797], ["Ga", 0.8333, 0.6667, 0.3797], ["Ga", 0.8333, 0.1667, 0.3797], ["N", 0.1667, 0.6667, 0.3659], ["N", 0.3333, 1.0, 0.3659], ["N", 0.1667, 0.1667, 0.3659], ["N", 0.3333, 0.5, 0.3659], ["N", 0.5, 0.8333, 0.3659], ["N", 0.5, 0.3333, 0.3659], ["N", 0.6667, 0.6667, 0.3659], ["N", 0.8333, 1.0, 0.3659], ["N", 0.6667, 0.1667, 0.3659], ["N", 0.8333, 0.5, 0.3659], ["N", 0.0, 0.8333, 0.3659], ["N", 1.0, 0.3333, 0.3659], ["H", 0.3333, 1.0, 0.344], ["H", 0.1667, 0.1667, 0.344], ["H", 0.3333, 0.5, 0.344], ["H", 0.5, 0.8333, 0.344], ["H", 0.6667, 0.6667, 0.344], ["H", 0.6667, 0.1667, 0.344], ["H", 0.8333, 0.5, 0.344], ["H", 0.0, 0.8333, 0.344], ["H", 1.0, 0.3333, 0.344], ["Ga", 0.0039, 0.5035, 0.9955], ["Ga", 0.1716, 0.8394, 0.9986], ["Ga", 0.002, 0.0023, 0.0066], ["Ga", 0.1697, 0.3395, 0.9982], ["Ga", 0.3352, 0.6697, 0.0079], ["Ga", 0.3358, 0.1652, 0.999], ["Ga", 0.5029, 0.5023, 0.0018], ["Ga", 0.6647, 0.8316, 0.9982], ["Ga", 0.5007, 0.0003, 0.9985], ["Ga", 0.6673, 0.3345, 0.0078], ["Ga", 0.8375, 0.6707, 0.9973], ["Ga", 0.837, 0.176, 0.9985], ["N", 0.1664, 0.6691, 0.0132], ["N", 0.3356, 0.0009, 0.0142], ["N", 0.169, 0.1712, 0.0132], ["N", 0.3361, 0.5024, 0.0151], ["N", 0.5042, 0.8348, 0.0146], ["N", 0.4995, 0.3338, 0.0148], ["N", 0.6725, 0.6708, 0.0131], ["N", 0.8321, 0.0027, 0.0117], ["N", 0.6687, 0.1675, 0.0144], ["N", 0.8371, 0.5034, 0.0127], ["N", 0.0031, 0.8354, 0.0139], ["N", 0.0033, 0.3387, 0.0128], ["Ga", 0.1644, 0.6668, 0.0561], ["Ga", 0.3337, 0.9999, 0.0555], ["Ga", 0.1687, 0.1689, 0.0561], ["Ga", 0.3333, 0.499, 0.057], ["Ga", 0.5021, 0.8353, 0.0567], ["Ga", 0.4984, 0.3327, 0.057], ["Ga", 0.6684, 0.6679, 0.0553], ["Ga", 0.8317, 0.0006, 0.0558], ["Ga", 0.6667, 0.1648, 0.0565], ["Ga", 0.8362, 0.5026, 0.0558], ["Ga", 0.0006, 0.8321, 0.0562], ["Ga", 0.0006, 0.3345, 0.0548], ["N", 0.0, 0.5, 0.0696], ["N", 0.1667, 0.8333, 0.0696], ["N", 0.0, 0.0, 0.0696], ["N", 0.1667, 0.3333, 0.0696], ["N", 0.3333, 0.6667, 0.0696], ["N", 0.3333, 0.1667, 0.0696], ["N", 0.5, 0.5, 0.0696], ["N", 0.6667, 0.8333, 0.0696], ["N", 0.5, 0.0, 0.0696], ["N", 0.6667, 0.3333, 0.0696], ["N", 0.8333, 0.6667, 0.0696], ["N", 0.8333, 0.1667, 0.0696], ["Ga", 0.0, 0.5, 0.1116], ["Ga", 0.1667, 0.8333, 0.1116], ["Ga", 0.0, 0.0, 0.1116], ["Ga", 0.1667, 0.3333, 0.1116], ["Ga", 0.3333, 0.6667, 0.1116], ["Ga", 0.3333, 0.1667, 0.1116], ["Ga", 0.5, 0.5, 0.1116], ["Ga", 0.6667, 0.8333, 0.1116], ["Ga", 0.5, 0.0, 0.1116], ["Ga", 0.6667, 0.3333, 0.1116], ["Ga", 0.8333, 0.6667, 0.1116], ["Ga", 0.8333, 0.1667, 0.1116], ["N", 0.1667, 0.6667, 0.1254], ["N", 0.3333, 1.0, 0.1254], ["N", 0.1667, 0.1667, 0.1254], ["N", 0.3333, 0.5, 0.1254], ["N", 0.5, 0.8333, 0.1254], ["N", 0.5, 0.3333, 0.1254], ["N", 0.6667, 0.6667, 0.1254], ["N", 0.8333, 1.0, 0.1254], ["N", 0.6667, 0.1667, 0.1254], ["N", 0.8333, 0.5, 0.1254], ["N", 0.0, 0.8333, 0.1254], ["N", 1.0, 0.3333, 0.1254], ["Ga", 0.1667, 0.6667, 0.1674], ["Ga", 0.3333, 1.0, 0.1674], ["Ga", 0.1667, 0.1667, 0.1674], ["Ga", 0.3333, 0.5, 0.1674], ["Ga", 0.5, 0.8333, 0.1674], ["Ga", 0.5, 0.3333, 0.1674], ["Ga", 0.6667, 0.6667, 0.1674], ["Ga", 0.8333, 1.0, 0.1674], ["Ga", 0.6667, 0.1667, 0.1674], ["Ga", 0.8333, 0.5, 0.1674], ["Ga", 0.0, 0.8333, 0.1674], ["Ga", 1.0, 0.3333, 0.1674], ["N", 0.0, 0.5, 0.1812], ["N", 0.1667, 0.8333, 0.1812], ["N", 0.0, 0.0, 0.1812], ["N", 0.1667, 0.3333, 0.1812], ["N", 0.3333, 0.6667, 0.1812], ["N", 0.3333, 0.1667, 0.1812], ["N", 0.5, 0.5, 0.1812], ["N", 0.6667, 0.8333, 0.1812], ["N", 0.5, 0.0, 0.1812], ["N", 0.6667, 0.3333, 0.1812], ["N", 0.8333, 0.6667, 0.1812], ["N", 0.8333, 0.1667, 0.1812], ["Ga", 0.0, 0.5, 0.2232], ["Ga", 0.1667, 0.8333, 0.2232], ["Ga", 0.0, 0.0, 0.2232], ["Ga", 0.1667, 0.3333, 0.2232], ["Ga", 0.3333, 0.6667, 0.2232], ["Ga", 0.3333, 0.1667, 0.2232], ["Ga", 0.5, 0.5, 0.2232], ["Ga", 0.6667, 0.8333, 0.2232], ["Ga", 0.5, 0.0, 0.2232], ["Ga", 0.6667, 0.3333, 0.2232], ["Ga", 0.8333, 0.6667, 0.2232], ["Ga", 0.8333, 0.1667, 0.2232], ["N", 0.1667, 0.6667, 0.237], ["N", 0.3333, 1.0, 0.237], ["N", 0.1667, 0.1667, 0.237], ["N", 0.3333, 0.5, 0.237], ["N", 0.5, 0.8333, 0.237], ["N", 0.5, 0.3333, 0.237], ["N", 0.6667, 0.6667, 0.237], ["N", 0.8333, 1.0, 0.237], ["N", 0.6667, 0.1667, 0.237], ["N", 0.8333, 0.5, 0.237], ["N", 0.0, 0.8333, 0.237], ["N", 1.0, 0.3333, 0.237], ["H", 0.3333, 1.0, 0.2589], ["H", 0.1667, 0.1667, 0.2589], ["H", 0.3333, 0.5, 0.2589], ["H", 0.5, 0.8333, 0.2589], ["H", 0.6667, 0.6667, 0.2589], ["H", 0.6667, 0.1667, 0.2589], ["H", 0.8333, 0.5, 0.2589], ["H", 0.0, 0.8333, 0.2589], ["H", 1.0, 0.3333, 0.2589], ["O", 0.9965, 0.0052, 0.6408], ["Mg", 0.9872, 0.3315, 0.7072], ["O", 0.4986, 0.7204, 0.8519], ["O", 0.1782, 0.1838, 0.7529], ["O", 0.5563, 0.9175, 0.9001], ["O", 0.5675, 0.2808, 0.8647], ["Hf", 0.3016, 0.976, 0.668], ["O", 0.8807, 0.1542, 0.8002], ["N", 0.0137, 0.5178, 0.9554], ["O", 0.8287, 0.1917, 0.9592], ["Hf", 0.8833, 0.5971, 0.7794], ["O", 0.8461, 0.5042, 0.9091], ["Hf", 0.7045, 0.7205, 0.8274], ["O", 0.8143, 0.1671, 0.8739], ["O", 0.3143, 0.3302, 0.688], ["Hf", 0.4696, 0.9566, 0.7351], ["Hf", 0.3051, 0.4863, 0.662], ["O", 0.4938, 0.999, 0.6437], ["Hf", 0.8725, 0.3542, 0.9287], ["Hf", 0.3382, 0.5168, 0.8315], ["Hf", 0.0208, 0.7033, 0.9333], ["O", 0.8483, 0.0918, 0.7457], ["O", 0.4663, 0.3188, 0.7398], ["O", 0.3212, 0.6596, 0.6412], ["O", 0.6358, 0.8134, 0.7387], ["O", 0.8001, 0.6381, 0.643], ["O", 0.1629, 0.3115, 0.6413], ["O", 0.5045, 0.1784, 0.6893], ["O", 0.8336, 0.8182, 0.6984], ["Hf", 0.3309, 0.1527, 0.7632], ["O", 0.3816, 0.6197, 0.9204], ["O", 0.813, 0.888, 0.8534], ["O", 0.3264, 0.1575, 0.6439], ["O", 0.7001, 0.6685, 0.9045], ["Mg", 0.2068, 0.2031, 0.8272], ["O", 0.2007, 0.7385, 0.9053], ["Hf", 0.5615, 0.6429, 0.934], ["Hf", 0.1833, 0.8806, 0.8724], ["Hf", 0.6683, 0.0144, 0.9359], ["O", 0.9694, 0.1475, 0.6933], ["O", 0.8688, 0.69, 0.9592], ["O", 0.1534, 0.998, 0.692], ["Hf", 0.6739, 0.1591, 0.6683], ["O", 0.3432, 0.1667, 0.9606], ["Mg", 0.1406, 0.638, 0.8297], ["O", 0.6498, 0.8208, 0.9577], ["O", 0.4644, 0.6499, 0.6869], ["O", 0.5197, 0.5481, 0.8077], ["Hf", 0.8338, 0.0738, 0.8385], ["Hf", 0.8377, 0.5074, 0.6663], ["O", 0.3208, 0.9953, 0.7403], ["Hf", 0.3638, 0.7334, 0.8843], ["Mg", 0.3331, 0.3185, 0.9421], ["Hf", 0.4993, 0.7238, 0.7695], ["O", 0.0384, 0.5637, 0.7927], ["N", 0.6253, 0.9877, 0.695], ["Hf", 0.5778, 0.09, 0.8763], ["N", 0.3774, 0.2069, 0.8038], ["Hf", 0.5451, 0.3764, 0.8208], ["O", 0.7113, 0.4279, 0.798], ["N", 0.3348, 0.6727, 0.8029], ["Hf", 0.4988, 0.8282, 0.6664], ["Mg", 0.0212, 0.2047, 0.7689], ["O", 0.6518, 0.4757, 0.6893], ["Hf", 0.0106, 0.1865, 0.894], ["Mg", 0.3552, 0.0123, 0.9416], ["Mg", 0.1514, 0.6598, 0.6642], ["Mg", 0.8573, 0.8554, 0.8937], ["Hf", 0.4832, 0.3269, 0.6674], ["N", 0.1864, 0.3747, 0.8041], ["O", 0.2271, 0.5677, 0.8596], ["O", 0.0672, 0.377, 0.7448], ["Mg", 0.7235, 0.1056, 0.7747], ["O", 0.0351, 0.3667, 0.9095], ["O", 0.1689, 0.5005, 0.6886], ["O", 0.2039, 0.37, 0.9605], ["O", 0.9932, 0.7703, 0.7506], ["O", 0.9854, 0.5067, 0.6418], ["O", 0.6338, 0.0564, 0.8356], ["Hf", 0.6719, 0.4781, 0.8895], ["O", 0.5028, 0.4963, 0.9628], ["O", 0.8689, 0.0184, 0.9143], ["O", 0.3558, 0.7556, 0.7452], ["O", 0.3861, 0.0683, 0.9002], ["O", 0.8021, 0.4956, 0.7425], ["O", 0.3673, 0.3622, 0.8513], ["O", 0.6545, 0.326, 0.6432], ["O", 0.4903, 0.3981, 0.9103], ["O", 0.8055, 0.1637, 0.6413], ["O", 0.4823, 0.4848, 0.6427], ["O", 0.6264, 0.1669, 0.7457], ["Mg", 0.6782, 0.6789, 0.6688], ["O", 0.0206, 0.834, 0.9023], ["Hf", 0.782, 0.9645, 0.7144], ["Hf", 0.3532, 0.2205, 0.8827], ["N", 0.3747, 0.8886, 0.857], ["O", 0.0369, 0.1667, 0.8525], ["O", 0.8364, 0.7227, 0.8007], ["O", 0.6419, 0.8334, 0.8039], ["O", 0.6428, 0.8092, 0.6433], ["Hf", 0.0017, 0.8108, 0.7112], ["Hf", 0.1072, 0.1365, 0.6691], ["Hf", 0.6481, 0.3355, 0.7264], ["O", 0.9939, 0.6491, 0.6908], ["O", 0.3325, 0.8277, 0.6901], ["O", 0.5267, 0.9412, 0.7772], ["O", 0.2042, 0.2231, 0.9074], ["N", 0.5106, 0.9879, 0.9599], ["N", 0.1763, 0.8343, 0.6428], ["Hf", 0.1778, 0.507, 0.7766], ["O", 0.6776, 0.192, 0.9156], ["O", 0.0708, 0.7491, 0.8446], ["Mg", 0.3091, 0.3584, 0.7318], ["O", 0.3565, 0.5344, 0.7493], ["Hf", 0.4806, 0.8602, 0.823], ["Mg", 0.1834, 0.5011, 0.9358], ["Mg", 0.3146, 0.6265, 0.7159], ["O", 0.6795, 0.5519, 0.8512], ["O", 0.8032, 0.3306, 0.6934], ["O", 0.2167, 0.0679, 0.8572], ["O", 0.1742, 0.8476, 0.9592]]}, "structure_after_r2scan": {"lattice_angstrom": [[9.567, 5.524, 0.0], [-9.567, 5.524, 0.0], [0.0, 0.0, 46.537]], "sites_fractional": [["Ga", 0.9976, 0.4987, 0.6027], ["Ga", 0.1641, 0.8301, 0.605], ["Ga", 0.9968, 0.9955, 0.6026], ["Ga", 0.1626, 0.3268, 0.6012], ["Ga", 0.3299, 0.6672, 0.601], ["Ga", 0.3292, 0.1622, 0.6029], ["Ga", 0.4995, 0.4992, 0.6022], ["Ga", 0.6657, 0.8306, 0.6035], ["Ga", 0.4973, 0.9996, 0.6024], ["Ga", 0.6656, 0.3318, 0.6024], ["Ga", 0.8304, 0.6642, 0.6045], ["Ga", 0.8325, 0.1655, 0.6021], ["N", 0.1633, 0.6641, 0.5884], ["N", 0.3317, 0.9989, 0.589], ["N", 0.1652, 0.1625, 0.5884], ["N", 0.3314, 0.4982, 0.5892], ["N", 0.4996, 0.8337, 0.5893], ["N", 0.497, 0.3306, 0.5896], ["N", 0.6653, 0.6648, 0.5892], ["N", 0.8303, 0.9971, 0.5892], ["N", 0.6636, 0.1652, 0.5887], ["N", 0.8304, 0.4985, 0.5892], ["N", 0.9965, 0.8283, 0.5898], ["N", 0.9995, 0.3329, 0.5888], ["Ga", 0.1658, 0.6668, 0.5471], ["Ga", 0.3328, 0.9996, 0.5474], ["Ga", 0.1666, 0.1657, 0.5469], ["Ga", 0.3332, 0.4998, 0.5471], ["Ga", 0.5006, 0.8339, 0.5472], ["Ga", 0.4995, 0.3326, 0.5473], ["Ga", 0.6673, 0.6668, 0.5474], ["Ga", 0.833, 0.9994, 0.5474], ["Ga", 0.666, 0.1665, 0.5471], ["Ga", 0.8331, 0.5004, 0.5474], ["Ga", 0.9996, 0.8321, 0.5479], ["Ga", 0.9998, 0.3337, 0.547], ["N", 0.0, 0.5, 0.5334], ["N", 0.1667, 0.8333, 0.5334], ["N", 0.0, 0.0, 0.5334], ["N", 0.1667, 0.3333, 0.5334], ["N", 0.3333, 0.6667, 0.5334], ["N", 0.3333, 0.1667, 0.5334], ["N", 0.5, 0.5, 0.5334], ["N", 0.6667, 0.8333, 0.5334], ["N", 0.5, 0.0, 0.5334], ["N", 0.6667, 0.3333, 0.5334], ["N", 0.8333, 0.6667, 0.5334], ["N", 0.8333, 0.1667, 0.5334], ["Ga", 0.0, 0.5, 0.4913], ["Ga", 0.1667, 0.8333, 0.4913], ["Ga", 0.0, 0.0, 0.4913], ["Ga", 0.1667, 0.3333, 0.4913], ["Ga", 0.3333, 0.6667, 0.4913], ["Ga", 0.3333, 0.1667, 0.4913], ["Ga", 0.5, 0.5, 0.4913], ["Ga", 0.6667, 0.8333, 0.4913], ["Ga", 0.5, 0.0, 0.4913], ["Ga", 0.6667, 0.3333, 0.4913], ["Ga", 0.8333, 0.6667, 0.4913], ["Ga", 0.8333, 0.1667, 0.4913], ["N", 0.1667, 0.6667, 0.4775], ["N", 0.3333, 1.0, 0.4775], ["N", 0.1667, 0.1667, 0.4775], ["N", 0.3333, 0.5, 0.4775], ["N", 0.5, 0.8333, 0.4775], ["N", 0.5, 0.3333, 0.4775], ["N", 0.6667, 0.6667, 0.4775], ["N", 0.8333, 1.0, 0.4775], ["N", 0.6667, 0.1667, 0.4775], ["N", 0.8333, 0.5, 0.4775], ["N", 0.0, 0.8333, 0.4775], ["N", 1.0, 0.3333, 0.4775], ["Ga", 0.1667, 0.6667, 0.4355], ["Ga", 0.3333, 1.0, 0.4355], ["Ga", 0.1667, 0.1667, 0.4355], ["Ga", 0.3333, 0.5, 0.4355], ["Ga", 0.5, 0.8333, 0.4355], ["Ga", 0.5, 0.3333, 0.4355], ["Ga", 0.6667, 0.6667, 0.4355], ["Ga", 0.8333, 1.0, 0.4355], ["Ga", 0.6667, 0.1667, 0.4355], ["Ga", 0.8333, 0.5, 0.4355], ["Ga", 0.0, 0.8333, 0.4355], ["Ga", 1.0, 0.3333, 0.4355], ["N", 0.0, 0.5, 0.4217], ["N", 0.1667, 0.8333, 0.4217], ["N", 0.0, 0.0, 0.4217], ["N", 0.1667, 0.3333, 0.4217], ["N", 0.3333, 0.6667, 0.4217], ["N", 0.3333, 0.1667, 0.4217], ["N", 0.5, 0.5, 0.4217], ["N", 0.6667, 0.8333, 0.4217], ["N", 0.5, 0.0, 0.4217], ["N", 0.6667, 0.3333, 0.4217], ["N", 0.8333, 0.6667, 0.4217], ["N", 0.8333, 0.1667, 0.4217], ["Ga", 0.0, 0.5, 0.3797], ["Ga", 0.1667, 0.8333, 0.3797], ["Ga", 0.0, 0.0, 0.3797], ["Ga", 0.1667, 0.3333, 0.3797], ["Ga", 0.3333, 0.6667, 0.3797], ["Ga", 0.3333, 0.1667, 0.3797], ["Ga", 0.5, 0.5, 0.3797], ["Ga", 0.6667, 0.8333, 0.3797], ["Ga", 0.5, 0.0, 0.3797], ["Ga", 0.6667, 0.3333, 0.3797], ["Ga", 0.8333, 0.6667, 0.3797], ["Ga", 0.8333, 0.1667, 0.3797], ["N", 0.1667, 0.6667, 0.3659], ["N", 0.3333, 1.0, 0.3659], ["N", 0.1667, 0.1667, 0.3659], ["N", 0.3333, 0.5, 0.3659], ["N", 0.5, 0.8333, 0.3659], ["N", 0.5, 0.3333, 0.3659], ["N", 0.6667, 0.6667, 0.3659], ["N", 0.8333, 1.0, 0.3659], ["N", 0.6667, 0.1667, 0.3659], ["N", 0.8333, 0.5, 0.3659], ["N", 0.0, 0.8333, 0.3659], ["N", 1.0, 0.3333, 0.3659], ["H", 0.3333, 1.0, 0.344], ["H", 0.1667, 0.1667, 0.344], ["H", 0.3333, 0.5, 0.344], ["H", 0.5, 0.8333, 0.344], ["H", 0.6667, 0.6667, 0.344], ["H", 0.6667, 0.1667, 0.344], ["H", 0.8333, 0.5, 0.344], ["H", 0.0, 0.8333, 0.344], ["H", 1.0, 0.3333, 0.344], ["Ga", 0.0042, 0.5034, 0.9953], ["Ga", 0.1715, 0.8389, 0.9985], ["Ga", 0.0022, 0.0021, 0.0056], ["Ga", 0.1693, 0.3396, 0.9983], ["Ga", 0.3358, 0.6705, 0.0069], ["Ga", 0.3355, 0.1648, 0.9989], ["Ga", 0.5029, 0.5023, 0.0018], ["Ga", 0.6644, 0.8303, 0.9977], ["Ga", 0.5005, 0.9994, 0.998], ["Ga", 0.6674, 0.3342, 0.0071], ["Ga", 0.8375, 0.6702, 0.9973], ["Ga", 0.8369, 0.176, 0.9986], ["N", 0.167, 0.6695, 0.0134], ["N", 0.3356, 0.0009, 0.0142], ["N", 0.1688, 0.171, 0.0133], ["N", 0.3362, 0.503, 0.0151], ["N", 0.5051, 0.8345, 0.0147], ["N", 0.4998, 0.3337, 0.0148], ["N", 0.6725, 0.6705, 0.0133], ["N", 0.8322, 0.0021, 0.0117], ["N", 0.6685, 0.1676, 0.0145], ["N", 0.8369, 0.503, 0.0129], ["N", 0.003, 0.8357, 0.0139], ["N", 0.0032, 0.3384, 0.0131], ["Ga", 0.1648, 0.6669, 0.0556], ["Ga", 0.3336, 0.9998, 0.0552], ["Ga", 0.1684, 0.1688, 0.0557], ["Ga", 0.3332, 0.4992, 0.0566], ["Ga", 0.502, 0.8349, 0.0563], ["Ga", 0.4986, 0.3328, 0.0566], ["Ga", 0.6684, 0.6681, 0.0551], ["Ga", 0.8316, 0.0002, 0.0553], ["Ga", 0.6665, 0.165, 0.0562], ["Ga", 0.836, 0.5023, 0.0554], ["Ga", 0.0006, 0.8324, 0.0558], ["Ga", 0.0006, 0.3347, 0.0547], ["N", 0.0, 0.5, 0.0696], ["N", 0.1667, 0.8333, 0.0696], ["N", 0.0, 0.0, 0.0696], ["N", 0.1667, 0.3333, 0.0696], ["N", 0.3333, 0.6667, 0.0696], ["N", 0.3333, 0.1667, 0.0696], ["N", 0.5, 0.5, 0.0696], ["N", 0.6667, 0.8333, 0.0696], ["N", 0.5, 0.0, 0.0696], ["N", 0.6667, 0.3333, 0.0696], ["N", 0.8333, 0.6667, 0.0696], ["N", 0.8333, 0.1667, 0.0696], ["Ga", 0.0, 0.5, 0.1116], ["Ga", 0.1667, 0.8333, 0.1116], ["Ga", 0.0, 0.0, 0.1116], ["Ga", 0.1667, 0.3333, 0.1116], ["Ga", 0.3333, 0.6667, 0.1116], ["Ga", 0.3333, 0.1667, 0.1116], ["Ga", 0.5, 0.5, 0.1116], ["Ga", 0.6667, 0.8333, 0.1116], ["Ga", 0.5, 0.0, 0.1116], ["Ga", 0.6667, 0.3333, 0.1116], ["Ga", 0.8333, 0.6667, 0.1116], ["Ga", 0.8333, 0.1667, 0.1116], ["N", 0.1667, 0.6667, 0.1254], ["N", 0.3333, 1.0, 0.1254], ["N", 0.1667, 0.1667, 0.1254], ["N", 0.3333, 0.5, 0.1254], ["N", 0.5, 0.8333, 0.1254], ["N", 0.5, 0.3333, 0.1254], ["N", 0.6667, 0.6667, 0.1254], ["N", 0.8333, 1.0, 0.1254], ["N", 0.6667, 0.1667, 0.1254], ["N", 0.8333, 0.5, 0.1254], ["N", 0.0, 0.8333, 0.1254], ["N", 1.0, 0.3333, 0.1254], ["Ga", 0.1667, 0.6667, 0.1674], ["Ga", 0.3333, 1.0, 0.1674], ["Ga", 0.1667, 0.1667, 0.1674], ["Ga", 0.3333, 0.5, 0.1674], ["Ga", 0.5, 0.8333, 0.1674], ["Ga", 0.5, 0.3333, 0.1674], ["Ga", 0.6667, 0.6667, 0.1674], ["Ga", 0.8333, 1.0, 0.1674], ["Ga", 0.6667, 0.1667, 0.1674], ["Ga", 0.8333, 0.5, 0.1674], ["Ga", 0.0, 0.8333, 0.1674], ["Ga", 1.0, 0.3333, 0.1674], ["N", 0.0, 0.5, 0.1812], ["N", 0.1667, 0.8333, 0.1812], ["N", 0.0, 0.0, 0.1812], ["N", 0.1667, 0.3333, 0.1812], ["N", 0.3333, 0.6667, 0.1812], ["N", 0.3333, 0.1667, 0.1812], ["N", 0.5, 0.5, 0.1812], ["N", 0.6667, 0.8333, 0.1812], ["N", 0.5, 0.0, 0.1812], ["N", 0.6667, 0.3333, 0.1812], ["N", 0.8333, 0.6667, 0.1812], ["N", 0.8333, 0.1667, 0.1812], ["Ga", 0.0, 0.5, 0.2232], ["Ga", 0.1667, 0.8333, 0.2232], ["Ga", 0.0, 0.0, 0.2232], ["Ga", 0.1667, 0.3333, 0.2232], ["Ga", 0.3333, 0.6667, 0.2232], ["Ga", 0.3333, 0.1667, 0.2232], ["Ga", 0.5, 0.5, 0.2232], ["Ga", 0.6667, 0.8333, 0.2232], ["Ga", 0.5, 0.0, 0.2232], ["Ga", 0.6667, 0.3333, 0.2232], ["Ga", 0.8333, 0.6667, 0.2232], ["Ga", 0.8333, 0.1667, 0.2232], ["N", 0.1667, 0.6667, 0.237], ["N", 0.3333, 1.0, 0.237], ["N", 0.1667, 0.1667, 0.237], ["N", 0.3333, 0.5, 0.237], ["N", 0.5, 0.8333, 0.237], ["N", 0.5, 0.3333, 0.237], ["N", 0.6667, 0.6667, 0.237], ["N", 0.8333, 1.0, 0.237], ["N", 0.6667, 0.1667, 0.237], ["N", 0.8333, 0.5, 0.237], ["N", 0.0, 0.8333, 0.237], ["N", 1.0, 0.3333, 0.237], ["H", 0.3333, 1.0, 0.2589], ["H", 0.1667, 0.1667, 0.2589], ["H", 0.3333, 0.5, 0.2589], ["H", 0.5, 0.8333, 0.2589], ["H", 0.6667, 0.6667, 0.2589], ["H", 0.6667, 0.1667, 0.2589], ["H", 0.8333, 0.5, 0.2589], ["H", 0.0, 0.8333, 0.2589], ["H", 1.0, 0.3333, 0.2589], ["O", 0.0056, 0.008, 0.6411], ["Mg", 0.9907, 0.3217, 0.7122], ["O", 0.4928, 0.715, 0.8533], ["O", 0.1759, 0.1776, 0.7562], ["O", 0.5547, 0.9159, 0.9007], ["O", 0.5629, 0.2805, 0.8658], ["Hf", 0.314, 0.9824, 0.6691], ["O", 0.8733, 0.1318, 0.7984], ["N", 0.0139, 0.5159, 0.9556], ["O", 0.825, 0.1916, 0.9598], ["Hf", 0.8733, 0.5905, 0.7807], ["O", 0.8455, 0.5038, 0.9096], ["Hf", 0.6988, 0.7187, 0.8295], ["O", 0.8167, 0.1642, 0.8741], ["O", 0.3209, 0.3349, 0.689], ["Hf", 0.443, 0.9326, 0.7392], ["Hf", 0.3103, 0.4896, 0.6628], ["O", 0.5033, 0.0019, 0.6436], ["Hf", 0.8706, 0.3524, 0.9287], ["Hf", 0.3339, 0.5148, 0.8318], ["Hf", 0.0204, 0.7024, 0.9331], ["O", 0.8771, 0.1572, 0.7414], ["O", 0.4623, 0.2994, 0.7404], ["O", 0.3288, 0.6621, 0.6412], ["O", 0.6471, 0.8858, 0.7455], ["O", 0.8023, 0.64, 0.644], ["O", 0.1727, 0.3156, 0.6411], ["O", 0.5105, 0.1785, 0.6883], ["O", 0.8381, 0.8291, 0.7022], ["Hf", 0.3262, 0.1414, 0.7652], ["O", 0.3781, 0.6174, 0.9205], ["O", 0.8126, 0.8852, 0.8554], ["O", 0.3319, 0.1606, 0.6442], ["O", 0.7007, 0.6676, 0.9055], ["Mg", 0.2019, 0.196, 0.8276], ["O", 0.1962, 0.7351, 0.9058], ["Hf", 0.5562, 0.6365, 0.9337], ["Hf", 0.179, 0.8777, 0.8731], ["Hf", 0.6675, 0.0123, 0.9358], ["O", 0.9853, 0.1513, 0.6933], ["O", 0.8667, 0.6878, 0.9594], ["O", 0.163, 0.0021, 0.6924], ["Hf", 0.6854, 0.164, 0.6674], ["O", 0.3402, 0.1654, 0.9607], ["Mg", 0.0964, 0.5991, 0.8356], ["O", 0.6464, 0.8158, 0.9577], ["O", 0.4718, 0.6529, 0.6877], ["O", 0.5191, 0.5497, 0.8089], ["Hf", 0.8259, 0.0635, 0.8378], ["Hf", 0.8417, 0.5097, 0.6678], ["O", 0.2898, 0.9654, 0.7448], ["Hf", 0.3634, 0.7328, 0.8844], ["Mg", 0.3282, 0.3162, 0.9418], ["Hf", 0.5117, 0.7186, 0.7719], ["O", 0.0333, 0.5634, 0.7947], ["N", 0.6574, 0.9938, 0.6902], ["Hf", 0.5708, 0.0874, 0.877], ["N", 0.3754, 0.2029, 0.8053], ["Hf", 0.5407, 0.3736, 0.8222], ["O", 0.7101, 0.4249, 0.8009], ["N", 0.3501, 0.6712, 0.8024], ["Hf", 0.5075, 0.831, 0.6673], ["Mg", 0.0353, 0.2251, 0.7718], ["O", 0.6565, 0.4754, 0.6909], ["Hf", 0.003, 0.1828, 0.893], ["Mg", 0.3517, 0.0097, 0.9417], ["Mg", 0.1541, 0.6591, 0.6652], ["Mg", 0.8561, 0.8553, 0.8956], ["Hf", 0.4898, 0.3324, 0.6684], ["N", 0.1794, 0.3845, 0.8033], ["O", 0.2199, 0.5636, 0.8601], ["O", 0.1442, 0.4147, 0.7412], ["Mg", 0.7161, 0.0738, 0.7711], ["O", 0.0313, 0.3632, 0.9094], ["O", 0.1748, 0.508, 0.6876], ["O", 0.2027, 0.3705, 0.9608], ["O", 0.9802, 0.756, 0.7513], ["O", 0.9872, 0.5134, 0.642], ["O", 0.6315, 0.0552, 0.8373], ["Hf", 0.6692, 0.4768, 0.8904], ["O", 0.5004, 0.4939, 0.9632], ["O", 0.8674, 0.019, 0.9161], ["O", 0.3419, 0.7259, 0.7481], ["O", 0.3824, 0.0686, 0.9008], ["O", 0.7999, 0.4704, 0.7457], ["O", 0.3614, 0.358, 0.8511], ["O", 0.6596, 0.3317, 0.6431], ["O", 0.4865, 0.4027, 0.9107], ["O", 0.8212, 0.1808, 0.6402], ["O", 0.4866, 0.4847, 0.6426], ["O", 0.6075, 0.1402, 0.7437], ["Mg", 0.6853, 0.6861, 0.6706], ["O", 0.0205, 0.8368, 0.9037], ["Hf", 0.8016, 0.9909, 0.7154], ["Hf", 0.3471, 0.2187, 0.8831], ["N", 0.3729, 0.8911, 0.8584], ["O", 0.0315, 0.1629, 0.8514], ["O", 0.8198, 0.7181, 0.8], ["O", 0.6469, 0.8457, 0.8068], ["O", 0.6437, 0.8059, 0.6427], ["Hf", 0.0083, 0.8184, 0.713], ["Hf", 0.1212, 0.1409, 0.6689], ["Hf", 0.6448, 0.3195, 0.7268], ["O", 0.9957, 0.6583, 0.6916], ["O", 0.3555, 0.8493, 0.6935], ["O", 0.4983, 0.9409, 0.7818], ["O", 0.1996, 0.2242, 0.9073], ["N", 0.5059, 0.9826, 0.9597], ["N", 0.1921, 0.837, 0.6437], ["Hf", 0.1849, 0.5333, 0.7779], ["O", 0.6767, 0.1899, 0.9159], ["O", 0.0591, 0.7383, 0.8472], ["Mg", 0.3124, 0.3566, 0.7358], ["O", 0.4283, 0.5506, 0.7479], ["Hf", 0.4745, 0.8654, 0.8231], ["Mg", 0.1809, 0.4988, 0.9353], ["Mg", 0.3145, 0.5942, 0.7193], ["O", 0.6769, 0.551, 0.8526], ["O", 0.808, 0.3315, 0.694], ["O", 0.2106, 0.064, 0.8582], ["O", 0.1719, 0.8467, 0.9595]]}, "definitions": "The barrier for holes is the channel's valence edge less the insulator's, and that for electrons is the insulator's conduction edge less the channel's. By our own rule, the glass's valence edge passes over one filled level for every 20 anions, which in oxides usually puts it 0.2 to 0.7 eV under the highest, and with nitrogen can put it further. Its conduction edge passes over up to as many empty levels that are spread over fewer than ten atoms.", "run_times": ["r²SCAN and HSE06 on the channel's crystal (4 atoms): 11 s on 16 vCPUs (Intel Xeon).", "melt, quench and vibrations of the glass with PET-MAD, 6 runs (105 atoms): 1,005 to 2,029 s each on 4 vCPUs (AMD EPYC, Intel Xeon).", "r²SCAN relaxation of the glass in the DFT code, 6 runs (105 atoms): 197 to 789 s each on 16 vCPUs (Intel Xeon).", "levels of the glass in the DFT code, once with HSE06 and twice with dielectric-dependent PBE0, 6 runs (105 atoms): 624 to 1,485 s each on 16 vCPUs (Intel Xeon).", "melt and quench of the insulator on the channel with PET-MAD, 10 runs (289 atoms): 1,126 to 2,081 s each on 16 vCPUs (AMD EPYC).", "r²SCAN relaxation of the stack in the DFT code, 10 runs (379 atoms): 362 to 1,571 s each on 16 vCPUs (Intel Xeon)."]}